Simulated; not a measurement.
{"formula": "KIBr4", "space_group": "I4/mcm", "property": "orbital make-up of the electronic states", "method": {"name": "r²SCAN+rVV10, with Löwdin's projections of the states", "program": "our DFT code", "known_error": "In our tests on 61 crystals, our DFT code and VASP agreed within 0.05 eV on a centre and 1 point on a share nine times in ten, but another choice of orbitals often changes a share by 10 to 60% of itself, and typically moves a centre by 0.1 eV, or by 0.3 for an early metal's d and 0.7 for a metal's p."}, "notes": ["Our DFT code projects the states on free atoms' orbitals, made orthogonal by Löwdin's method, and our own script averages over energy, so counts and shares are approximate.", "A shell's centre is the mean energy of the middle 80% of its filled states, over all its element's atoms, and its marks are the means around their 10% and 90% points. Its count includes its share of the bonds, so a formally empty shell has one too.", "Energies are from the valence-band top, and states are counted down to −17 eV. A shell may have gaps between its marks, so its centre is a mean and needn't be a level. Weight in a distant band can pull a mark far out, and the centre too.", "The shares of the highest filled and the lowest empty state are means over any states that are degenerate with them. Those within 0.3 eV can differ, since a flatter band nearby can outweigh that state.", "The rest of the states lies in shells that aren't named, such as most elements' outer s, or in no orbital, as between the atoms. Most metals' empty p shells aren't projected on, so their neighbours' counts and shares take in part of that weight.", "These states are calculated without spin–orbit coupling, which would split Br 4p and I 5p.", "The remaining notes are on the crystal's structure and ground state.", "The gap of a halide in r²SCAN+rVV10 is typically 25 to 35% too narrow, by our tests.", "With spin–orbit coupling a gap in r²SCAN+rVV10 is usually too narrow, so it needn't be nearer the real one than the gap without."], "values": {"filled_shells": {"K 3p": {"electrons_per_atom": 6.0, "centre_eV": -11.82, "lower_mark_eV": -12.0, "upper_mark_eV": -11.7}, "I 5p": {"electrons_per_atom": 4.1, "centre_eV": null, "lower_mark_eV": null, "upper_mark_eV": -0.1}, "Br 4p": {"electrons_per_atom": 5.4, "centre_eV": -1.17, "lower_mark_eV": -3.5, "upper_mark_eV": -0.2}}, "shares_within_0.3_eV_of_the_valence_band_top_percent": {"Br 4p": 78, "I 5p": 21, "the rest": 2}, "shares_within_0.3_eV_of_the_conduction_band_bottom_percent": {"Br 4p": 48, "I 5p": 45, "the rest": 7}, "shares_of_the_highest_filled_state_percent": {"Br 4p": 69, "I 5p": 30, "the rest": 1}, "shares_of_the_lowest_empty_state_percent": {"I 5p": 46, "Br 4p": 45, "the rest": 9}}, "structure": {"cell": {"a": 7.869, "c": 13.839}, "sites": [["K", "4a", 0, 0, 0.25], ["I", "4d", 0, 0.5, 0], ["Br", "16l", 0.1738, 0.6738, 0.1355]], "relaxed_in": "r²SCAN+rVV10", "starting_structure": "a calculated one from the Alexandria database"}, "ground_state": {"method": "r²SCAN+rVV10", "program": "our DFT code", "energy_above_hull_meV_per_atom": 0, "magnetic_order": "none"}, "notes_on_the_results": {"notes": ["Part of I 5p lies far down, among the s bands, which pull its lower mark down to −6.8 eV, and can pull its centre too, which comes out at −3.29 eV, so neither is given as a value.", "The highest energy at which K 3p holds most of the states is −11.52 eV, and the next band begins 6.70 eV above that."]}, "run_times": {"this_property": ["Our DFT code, r²SCAN+rVV10 single point with density of states (12 atoms, 4×4×4 k-mesh, 8×8×8 k-mesh for the density of states): 26 s on 16 vCPUs (Intel Xeon)."]}}